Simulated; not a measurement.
{"formula": "NpCl2F5", "space_group": "P-1", "property": "band gap", "method": {"name": "HSE06, without phonons or spin–orbit coupling", "program": "dft", "known_error": "We have no test on such magnets, and in our tests on four magnetic dioxides of actinides HSE06 missed the measured gap by 0.3 eV on average."}, "notes": ["Whether the gap is direct is judged in the zone of the magnetic cell, which is twice as large as the crystal's primitive cell and folds its bands.", "Spin–orbit coupling, which is left out, splits a partly filled f shell, and may change this gap markedly.", "The remaining notes are on the crystal's structure and ground state.", "A partly filled 5f shell has several states in r²SCAN, and a calculation can end in one that is up to 0.1 eV per atom above the lowest, with another gap and another ranking of the magnetic orders.", "The ground state's moments on neptunium are the spins alone, without the orbital moments that spin–orbit coupling brings. The real moments on neptunium, and their order, may be quite different, or they may vanish.", "r²SCAN puts the filled 5f levels of neptunium too high and the empty ones too low, so the real gap may be much wider than r²SCAN's, as it was by 1.5 to 2 eV in our tests of three dioxides.", "r²SCAN+rVV10 can choose the wrong magnetic order, or give one to a crystal that really has none."], "caution": "The crystal's structure or ground state is in some doubt; see the notes after the results.", "values": {"band_gap_eV": 1.76, "gap_type": "direct", "least_direct_gap_eV": 1.76, "band_gap_with_spin_orbit_eV": null}, "structure": {"cell": {"a": 4.52, "b": 4.99, "c": 7.761, "alpha": 100.09, "beta": 84.4, "gamma": 63.28}, "sites": [["Np", "1a", 0, 0, 0], ["Cl", "2i", 0.2511, 0.4114, 0.4681], ["F", "1d", 0.5, 0, 0], ["F", "2i", 0.0123, 1.0636, 0.7535], ["F", "2i", 0.2469, 0.5415, -0.112]], "relaxed_in": "r²SCAN+rVV10", "starting_structure": "a calculated one from the Alexandria database"}, "ground_state": {"method": "r²SCAN+rVV10", "program": "dft", "energy_above_hull_meV_per_atom": 48, "band_gap_eV": 0.64, "band_gap_with_spin_orbit_eV": 0.62, "magnetic_order": "antiferromagnetic", "kind_of_order_is_decided_in_this_method": false}, "notes_on_the_results": {"notes": ["HSE06 with spin–orbit coupling isn't set up here for magnets. The change that the coupling makes in r²SCAN+rVV10 would leave a gap of 1.74 eV, but what it does to this partly filled shell there needn't hold in HSE06.", "The remaining notes are on the crystal's structure and ground state.", "The crystal's relaxation moved far from the starting structure.", "The magnetic order is undecided, since the lowest states are too close to rank with confidence.", "A run with spin–orbit coupling can settle in several states, so it was started both afresh and from the saved density of a run without the coupling. The start from the density gives the values with the coupling, since it ended 25 meV per Np atom below the fresh start, which had a gap of 0.58 eV. These starts can't rule out a still lower state. Each run that read the density was on the DFT code, and its time includes a repeat of the run that saved it."]}, "run_times": {"this_property": ["HSE06 single point with band energies, 2 runs (16 atoms, 36 k-points, bands at 6 k-points, spin-polarised): 6.3 to 9.8 min each on 16 vCPUs.", "PBEsol+U single point, 2 runs (16 atoms, 12 k-points, spin-polarised): 17 to 23 s each on 4 vCPUs (Intel Xeon).", "PBEsol+U search for the lowest filling of the orbitals (16 atoms, 12 k-points, spin-polarised, light settings): 55 s on 4 vCPUs (Intel Xeon).", "Together these used 4.4 vCPU-hours."]}}